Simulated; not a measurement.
{"step": "SiHN(C(CH3)(NCH3))(CH3)* → SiN(C(CH3)(NCH3))(CH3)* + H*", "face": "Rh(111)", "about": "Part of a network of reactions for the thermal atomic layer deposition of Rh on itself. The slab was cut from the crystal at rev-vdW-DF2's lattice (a = 3.811 Å), and is 6.6 Å thick, with its lowest 50% of atoms held. In rev-vdW-DF2's tests of this slab with Cl, CO and an adatom, a finer k-mesh than the energies' moved an energy of adsorption by up to 0.01 eV (0.6%), a wider cell (where the site was the same) by 0.04 eV (2.1%), and more held layers by 0.06 eV (3.0%), where the percentages are of those energies' mean size. The clean slab has no moment in rev-vdW-DF2, but r²SCAN+rVV10 has a magnetic state that is 3 meV an atom lower, which isn't used.", "method": "Plane-wave PAW DFT in our DFT code. rev-vdW-DF2 made the structures and vibrations, from starts that learned potentials proposed, and r²SCAN+rVV10, optB88-vdW and RPBE are single points on those structures. optB88-vdW is close kin to rev-vdW-DF2, so their agreement shows little, and RPBE has no dispersion, so it binds large fragments too weakly. A star marks what is adsorbed. Each fragment is alone in its cell on a clean face, where a film that grows is crowded and rough. Energies are electronic, with no zero-point energy unless they say so. The slab is Rh64, with its lowest 32 atoms held, in a cell of 1.01 nm² by 25 Å, with a dipole correction. Its k-mesh is 2×2 shifted for structures and 3×3 shifted for energies, which are extrapolated from a Gaussian smearing of 0.2 eV. Each energy had a search for lower electronic states. rev-vdW-DF2's also tested for a magnet, and the other methods have spin only where it found one. Wavenumbers are with the slab held still, so by the reduced mass the stretch of a bond to one of its atoms is too low, by up to about half where that atom is much the lighter. Reactants and products are each at their lowest found, and apart, from runs that aren't among those timed here. Atoms count as bonded within 1.22 times the sum of their covalent radii plus 0.1 Å, and hollows of different stacking aren't told apart.", "search": "The learned potential PET-MAD began 18 scans and 40 guesses with the bonds half made, and refined the lowest, which it also tried at 24 other places. Another learned potential climbed from 32 copies of the lowest tops. DFT tried 2 of the lowest paths, and a lower one may exist. Moves between sites and conformers are taken to be faster than the step. One calculator jumped between all these structures, which is the likely cause of any warning on its trajectory's energy.", "known_errors": ["Against 15 barriers of small molecules on Ru, Rh, Ir and NiAl, derived from measurements (three are those of functionals that match molecular beams, one of them RPBE), the mean absolute error was 0.41 eV (46% of the mean size) in rev-vdW-DF2, 0.50 (55%) in r²SCAN+rVV10, 0.35 (39%) in optB88-vdW and 0.16 (18%) in RPBE. On average rev-vdW-DF2 put the 7 from the gas 0.56 eV (77%) too low, the 5 splittings on the surface 0.29 eV (31%) too low and the 3 recombinations 0.28 eV (22%) too high. In rev-vdW-DF2, 29 differences between them of over 0.2 eV (0.87 on average) were 58% off, and 86% had the right sign. So rev-vdW-DF2 missed our pass mark (0.2 eV and 25%, with differences under 50% off and 85% right in sign). RPBE met it. Trends between faces are barely tested. No measured case had a halogen, a precursor or a large ligand, or was on Mo or a silicide.", "A random 162 steps were searched again on PET-MAD alone, about three times as hard and from another seed. In rev-vdW-DF2 its top was over 0.1 eV lower (about 14% of a typical barrier) in 24, and that much higher in 11. Only 10 of the lower ones were converged saddles that lead to the products, and those were at most 0.5 eV lower.", "As a test of the program alone, VASP made r²SCAN+rVV10 single points on the same structures for 1099 steps of smaller fragments without spin. Its barriers differed from our DFT code's by a mean 0.004 eV (0.6% of their mean size), and by at most 0.03."], "outcome": "On the lowest proposed path DFT found no saddle, and its start relaxed straight to the products. The top is no stationary point: DFT relaxed it with its reacting coordinates held where PET-MAD's path was highest, and with springs on any other bond within the adsorbate that was about to part.", "top_above_the_reactants_eV": {"rev-vdW-DF2": 0.09, "r²SCAN+rVV10": 0.01, "optB88-vdW": 0.12, "RPBE": -0.27, "range": "0.39 eV, 318% of their mean size (0.11 eV without RPBE)"}, "reaction_energy_eV": {"rev-vdW-DF2": -0.19, "r²SCAN+rVV10": -0.25, "optB88-vdW": -0.14, "RPBE": -0.51, "range": "0.37 eV, 136% of their mean size (0.11 eV without RPBE)", "signs": "agree"}, "rates": {"about": "By transition-state theory, at kT/h over the highest in free energy of the top and the two sides, with no tunnelling, diffusion or count of equivalent paths. Where two fragments meet, a constant is per site, and is to be multiplied by both coverages. The adsorbate's atoms vibrate harmonically on a rigid slab, with imaginary modes and those under 50 cm⁻¹ raised to that, which understates the entropy of what is loosely bound.", "°C": [200, 300, 400], "forward": {"rev-vdW-DF2_zero_point_change_to_the_top_eV": -0.03, "rev-vdW-DF2_prefactor_over_the_top_at_300_°C_per_s": "4.8e+12", "log10_rate_constant_per_s": {"rev-vdW-DF2": [12.1, 12.2, 12.3], "r²SCAN+rVV10": [12.8, 12.8, 12.8], "optB88-vdW": [11.7, 11.9, 12.0], "RPBE": [13.0, 13.1, 13.1], "range": [1.3, 1.2, 1.1], "range_without_RPBE": [1.1, 0.9, 0.8]}}, "backward": {"rev-vdW-DF2_zero_point_change_to_the_top_eV": 0.0, "rev-vdW-DF2_prefactor_over_the_top_at_300_°C_per_s": "2.0e+12", "log10_rate_constant_per_s": {"rev-vdW-DF2": [9.3, 9.9, 10.2], "r²SCAN+rVV10": [9.4, 10.0, 10.3], "optB88-vdW": [9.5, 10.0, 10.4], "RPBE": [6.8, 7.9, 8.7], "range": [2.7, 2.1, 1.7], "range_without_RPBE": [0.2, 0.1, 0.2]}}}, "in_rev-vdW-DF2": {"apart": {"SiHN(C(CH3)(NCH3))(CH3)*": "N to 1 Rh (×2); Si to 3 Rh", "SiN(C(CH3)(NCH3))(CH3)*": "N to 1 Rh; Si to 3 Rh", "H*": "H to 3 Rh"}, "along_the_path": {"top": {"eV_against_the_top_on_the_structures_mesh": 0.0, "parting_Si16–H17_Å": 1.85, "bonded": "N to 1 Rh; Si to 4 Rh; H to 1 Rh"}, "after": {"eV_against_the_top_on_the_structures_mesh": -0.33, "parting_Si16–H17_Å": 3.47, "bonded": "N to 1 Rh; Si to 4 Rh; H to 3 Rh"}}, "at_the_top": {"bonds_to_the_slab_Å": {"N5–Rh(s)": [2.12], "Si16–Rh(s)": [2.23, 2.24, 2.34, 2.98], "H17–Rh(s)": [1.66]}, "own_bonds_Å": {"C1–N5": 1.47, "N5–C6": 1.32, "C6–C7": 1.51, "C6–N11": 1.38, "N11–C12": 1.47, "N11–Si16": 1.76, "Si16–H17": 1.85}, "bader_charge_e": 0.96, "bader_charges_e": {"C1": 0.31, "N5": -1.05, "C6": 1.0, "C7": 0.02, "N11": -1.43, "C12": 0.34, "Si16": 1.85}, "work_function_eV": {"clean": 5.43, "with_it": 3.46}, "d_band_centre_of_the_bonded_atoms_when_clean_eV": -1.77, "largest_move_of_a_slab_atom_Å": 0.34, "wavenumbers_cm-1": "33 50 82 101 140 159 187 197 225 246 288 294 317 340 381 471 483 516 555 564 693 841 973 1004 1025 1062 1091 1094 1122 1175 1309 1350 1359 1396 1412 1418 1423 1449 1453 1472 1514 1682 2826 2912 2930 2951 2990 2994 3022 3036 3066", "structure_Å": "C1 0.00 0.00 2.87; H2 0.05 0.88 2.20; H3 0.96 -0.54 2.77; H4 -0.11 0.40 3.89; N5 -1.13 -0.84 2.45; C6 -1.81 -1.44 3.41; C7 -1.28 -1.46 4.83; H8 -0.19 -1.47 4.84; H9 -1.63 -2.35 5.36; H10 -1.62 -0.58 5.40; N11 -3.00 -2.09 3.19; C12 -3.75 -2.67 4.31; H13 -4.74 -2.99 3.94; H14 -3.92 -1.93 5.11; H15 -3.26 -3.56 4.73; Si16 -3.60 -2.30 1.55; H17 -5.20 -3.18 1.85; Rh(s) -1.25 -0.93 0.34; Rh(s) -5.25 -3.24 0.19; Rh(s) -2.41 -3.34 -0.03; Rh(s) -3.93 -0.74 -0.01"}}, "notes": ["Another path has a saddle in rev-vdW-DF2, at +0.29 eV from this top.", "In RPBE the top lies below the reactants or the products, so the barrier is only the rise to the higher of those."], "run_times": ["a search for a fragment's poses with the learned potential PET-MAD (81 atoms): 554 s on 16 vCPUs (Intel Xeon).", "a search for a step's saddles with the learned potential PET-MAD (81 atoms): 953 s on 16 vCPUs (Intel Xeon).", "rev-vdW-DF2 search for a saddle and its ends in our DFT code, with the learned potential PET-MAD choosing the steps, 2 runs (81 atoms): 408 to 711 s each on 16 vCPUs (AMD EPYC).", "rev-vdW-DF2 relaxation of a slab in our DFT code (64 atoms): 27 s on 16 vCPUs (AMD EPYC).", "rev-vdW-DF2 single point on a slab in our DFT code, with a search for lower electronic states, 3 runs (64 to 81 atoms): 18 to 433 s each on 16 vCPUs (AMD EPYC, Intel Xeon).", "r²SCAN+rVV10 single point on a slab in our DFT code, with a search for lower electronic states, 2 runs (64 to 81 atoms): 101 to 231 s each on 16 vCPUs (AMD EPYC, Intel Xeon).", "optB88-vdW single point on a slab in our DFT code, with a search for lower electronic states, 2 runs (64 to 81 atoms): 40 to 58 s each on 16 vCPUs (AMD EPYC).", "RPBE single point on a slab in our DFT code, with a search for lower electronic states, 2 runs (64 to 81 atoms): 29 to 43 s each on 16 vCPUs (AMD EPYC).", "searches for saddles and their ends with a learned potential, and not DFT (81 atoms): 16 s on one shared H100.", "rev-vdW-DF2 force constants of an adsorbate by finite differences in our DFT code, 3 runs (81 atoms): 480 to 1,842 s each on 16 vCPUs (AMD EPYC, Intel Xeon)."]}